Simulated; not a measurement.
{"formula": "Zr2Zn2Sn", "space_group": "Cmmm", "property": "electric field gradients and quadrupole couplings", "method": {"name": "r²SCAN", "program": "dft", "known_error": "In our tests on 74 crystals, 83 quadrupole couplings of various elements lay typically 10% from the measured ones, and within 25% four times in five, though small ones can be far off."}, "notes": ["The gradients are for atoms at rest. Vzz is the tensor's principal value of largest size. A coupling is the size of eQVzz/h, for the isotope's tabulated quadrupole moment Q (Stone, IAEA, INDC(NDS)-0833, 2021).", "Spin–orbit coupling is left out, which can move the gradients at and beside Sn. In our tests it moved some heavy elements' by next to nothing, and Bi's in Bi₂Se₃ by over half."], "caution": "Some of these results are doubtful; see the notes after them.", "structure": {"cell": {"a": 4.294, "b": 13.396, "c": 3.274}, "sites": [["Zr", "4i", 0, 0.122, 0], ["Zn", "4j", 0, 0.2965, 0.5], ["Sn", "2c", 0.5, 0, 0.5]], "relaxed_in": "r²SCAN", "starting_structure": "a calculated one from the Alexandria database"}, "values": {"sites": {"Zr": {"Vzz_1e21_V_per_m2": -6.47, "asymmetry": 0.45, "isotope": "91Zr", "quadrupole_coupling_size_MHz": 27.5, "highest_NQR_line_MHz": 7.97}, "Zn": {"Vzz_1e21_V_per_m2": -3.51, "asymmetry": 0.24, "Vzz_axis": "along a", "isotope": "67Zn", "quadrupole_coupling_size_MHz": 10.4, "highest_NQR_line_MHz": 3.08}, "Sn": {"Vzz_1e21_V_per_m2": 12.5, "asymmetry": 1.0}}}, "ground_state": {"method": "r²SCAN", "program": "dft", "energy_above_hull_meV_per_atom": 53, "magnetic_order": "none"}, "notes_on_the_results": {"notes": ["At Zr and Sn, a coarser mesh of k-points may change the gradient by up to a quarter, or by 0.04 × 10²¹ V/m² where it is small.", "Where the asymmetry is near 1, Vzz's sign and axis say little."]}, "run_times": {"this_property": ["r²SCAN single point with electric field gradients (5 atoms, 4,160 k-points): 13 s on 16 vCPUs (AMD EPYC).", "r²SCAN single point with electric field gradients (5 atoms, 1,950 k-points): 24 s on 4 vCPUs (AMD EPYC).", "Together these used 5.1 vCPU-minutes."]}}